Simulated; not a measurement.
{"formula": "NiGaO3", "space_group": "P-1", "property": "infrared spectrum", "method": {"name": "r²SCAN+U (U = 2.4 eV on Ni), from the harmonic vibrations at Γ and the Born charges, with those charges from Berry phases, and with the electronic permittivity in HSE06", "program": "dft", "known_error": "In our tests of r²SCAN on 200 measured infrared and Raman lines of 41 crystals, half of the frequencies were within 1.6% and nine in ten within 7%, soft ones worst, but no intensity was compared with a measurement; none of those tests was on a magnet."}, "notes": ["In our tests HSE06's electronic permittivity was 5% below the measured one in MnO, and 7 to 25% below PBEsol+U's in four oxides.", "By symmetry, the optical modes are 15Ag, seen in Raman spectra alone; and 12Au, seen in infrared spectra alone.", "Only a few kinds of bond are examined in naming a mode's motion, so it may also stretch others.", "The lines are at their harmonic, transverse frequencies. Stability away from Γ wasn't calculated. Intensities are areas, averaged over directions and for a mole of the formula as it's written. A relative one has the largest as 100, and is null where symmetry forbids the line. Only the main shares of the kinetic energy are given.", "The remaining notes are on the crystal's structure and ground state.", "In our tests on oxides, the gap in r²SCAN with a U missed measured ones by 0.5 eV on average, and was about as often too wide as too narrow.", "r²SCAN+U can choose the wrong magnetic order, or give one to a crystal that really has none."], "values": {"infrared_active_lines": 12, "strongest_line_cm-1": 585, "its_intensity_km_per_mol": 829, "total_intensity_km_per_mol": 3180, "highest_polar_longitudinal_frequency_cm-1": 715, "lines": [{"frequency_cm-1": 173, "symmetry": "Ag", "relative_intensity": null, "raman_active": true, "kinetic_energy": "Ga 87%"}, {"frequency_cm-1": 218, "symmetry": "Au", "relative_intensity": 11, "raman_active": false, "kinetic_energy": "Ga 49%, Ni 43%"}, {"frequency_cm-1": 233, "symmetry": "Ag", "relative_intensity": null, "raman_active": true, "kinetic_energy": "Ga 87%"}, {"frequency_cm-1": 236, "symmetry": "Au", "relative_intensity": 13, "raman_active": false, "kinetic_energy": "Ga 52%, Ni 31%, O 17%"}, {"frequency_cm-1": 252, "symmetry": "Ag", "relative_intensity": null, "raman_active": true, "kinetic_energy": "Ni 64%, Ga 30%"}, {"frequency_cm-1": 263, "symmetry": "Ag", "relative_intensity": null, "raman_active": true, "kinetic_energy": "Ga 62%, Ni 29%"}, {"frequency_cm-1": 283, "symmetry": "Ag", "relative_intensity": null, "raman_active": true, "kinetic_energy": "O 47%, Ni 45%"}, {"frequency_cm-1": 287, "symmetry": "Au", "relative_intensity": 53, "raman_active": false, "kinetic_energy": "Ga 56%, O 33%", "motion": "stretches Ga–O"}, {"frequency_cm-1": 331, "symmetry": "Ag", "relative_intensity": null, "raman_active": true, "kinetic_energy": "Ni 57%, O 41%"}, {"frequency_cm-1": 344, "symmetry": "Ag", "relative_intensity": null, "raman_active": true, "kinetic_energy": "O 87%"}, {"frequency_cm-1": 360, "symmetry": "Au", "relative_intensity": 14, "raman_active": false, "kinetic_energy": "O 88%"}, {"frequency_cm-1": 367, "symmetry": "Au", "relative_intensity": 19, "raman_active": false, "kinetic_energy": "O 65%, Ni 29%"}, {"frequency_cm-1": 381, "symmetry": "Ag", "relative_intensity": null, "raman_active": true, "kinetic_energy": "O 55%, Ni 37%"}, {"frequency_cm-1": 381, "symmetry": "Au", "relative_intensity": 35, "raman_active": false, "kinetic_energy": "O 80%, Ni 16%", "motion": "stretches Ga–O and Ni–O"}, {"frequency_cm-1": 432, "symmetry": "Ag", "relative_intensity": null, "raman_active": true, "kinetic_energy": "O 79%", "motion": "stretches Ni–O and Ga–O"}, {"frequency_cm-1": 447, "symmetry": "Ag", "relative_intensity": null, "raman_active": true, "kinetic_energy": "O 95%", "motion": "stretches Ni–O and Ga–O"}, {"frequency_cm-1": 453, "symmetry": "Au", "relative_intensity": 18, "raman_active": false, "kinetic_energy": "O 90%"}, {"frequency_cm-1": 478, "symmetry": "Ag", "relative_intensity": null, "raman_active": true, "kinetic_energy": "O 93%"}, {"frequency_cm-1": 531, "symmetry": "Au", "relative_intensity": 14, "raman_active": false, "kinetic_energy": "O 93%", "motion": "stretches Ni–O and Ga–O"}, {"frequency_cm-1": 561, "symmetry": "Ag", "relative_intensity": null, "raman_active": true, "kinetic_energy": "O 92%", "motion": "stretches Ga–O and Ni–O"}, {"frequency_cm-1": 570, "symmetry": "Au", "relative_intensity": 69, "raman_active": false, "kinetic_energy": "O 74%, Ni 24%", "motion": "stretches Ni–O"}, {"frequency_cm-1": 585, "symmetry": "Au", "relative_intensity": 100, "raman_active": false, "kinetic_energy": "O 79%, Ni 17%", "motion": "stretches Ni–O and Ga–O"}, {"frequency_cm-1": 585, "symmetry": "Au", "relative_intensity": 18, "raman_active": false, "kinetic_energy": "O 95%", "motion": "stretches Ga–O and Ni–O"}, {"frequency_cm-1": 620, "symmetry": "Au", "relative_intensity": 19, "raman_active": false, "kinetic_energy": "O 95%", "motion": "stretches Ni–O and Ga–O"}, {"frequency_cm-1": 650, "symmetry": "Ag", "relative_intensity": null, "raman_active": true, "kinetic_energy": "O 96%", "motion": "stretches Ni–O and Ga–O"}, {"frequency_cm-1": 663, "symmetry": "Ag", "relative_intensity": null, "raman_active": true, "kinetic_energy": "O 97%", "motion": "stretches Ni–O and Ga–O"}, {"frequency_cm-1": 693, "symmetry": "Ag", "relative_intensity": null, "raman_active": true, "kinetic_energy": "O 95%", "motion": "stretches Ni–O and Ga–O"}]}, "structure": {"cell": {"a": 4.871, "b": 4.927, "c": 5.187, "alpha": 62.45, "beta": 89.3, "gamma": 62.32}, "sites": [["Ni", "2i", 0.1546, 0.1928, 0.4626], ["Ga", "2i", 0.3578, 0.7831, 0.0734], ["O", "2i", 0.049, 0.0075, 0.2537], ["O", "2i", 0.2529, 0.2919, 0.7481], ["O", "2i", 0.4294, 0.3167, 0.2421]], "relaxed_in": "r²SCAN+U (U = 2.4 eV on Ni)", "starting_structure": "a calculated one from the Alexandria database"}, "ground_state": {"method": "r²SCAN+U", "program": "dft", "energy_above_hull_meV_per_atom": 113, "magnetic_order": "antiferromagnetic"}, "notes_on_the_results": {"notes": ["The Born charges, as means over directions and each element's atoms, are 2.20 for Ni, 3.67 for Ga and −1.96 for O. A line's dipole needn't follow from the mean Born charges, since their principal values run from 1.61 to 2.81 for Ni and from −3.17 to −1.08 for O."]}, "run_times": {"this_property": ["r²SCAN+U finite-difference Γ-point phonons with their ground state (20 atoms, 224 k-points, spin-polarised): 16 min on 16 vCPUs (AMD EPYC).", "r²SCAN+U single point with Berry-phase polarisation, 31 runs (20 atoms, 280 k-points, spin-polarised): 22 to 70 s each on 16 vCPUs (AMD EPYC), summing to 30 min.", "HSE06 single point (20 atoms, 48 k-points, spin-polarised): 8.8 min on 16 vCPUs (AMD EPYC).", "HSE06 DFPT permittivity and Born charges with their ground state (20 atoms, 48 k-points, further k-points of its own for the field's response, spin-polarised): 6.9 min on 32 vCPUs (AMD EPYC).", "Together these used 18 vCPU-hours."]}}